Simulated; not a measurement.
{"formula": "ScPd2Sb", "space_group": "Pmmn", "property": "Bader charges", "method": {"name": "r²SCAN, with Bader's analysis of the density", "program": "our DFT code", "known_error": "In our tests on over 100 crystals, our DFT code's and VASP's mean charges of an element differed by 0.01 e in the median, and by about 0.3 e at most, in perchlorates, where our DFT code's match a calculation with all the electrons."}, "notes": ["A Bader charge is not an oxidation state: in a salt it's usually smaller, and in an alloy it also counts how the atoms share the space.", "Our own script averages the atoms' charges, and gives any maximum of the density on a bond between two like atoms of a non-metal or metalloid to those atoms.", "Electrons between the atoms, as in an electride, count as an atom's unless the density has a maximum there.", "The values leave out spin–orbit coupling."], "structure": {"origin_choice": 2, "cell": {"a": 4.822, "b": 5.976, "c": 4.91}, "sites": [["Sc", "2a", 0.25, 0.25, 0.2052], ["Pd", "4e", 0.25, 0.0031, 0.686], ["Sb", "2b", 0.25, 0.75, 0.207]], "relaxed_in": "r²SCAN", "starting_structure": "a calculated one from the Alexandria database"}, "values": {"mean_charges_e": {"Sc": 1.61, "Pd": -0.68, "Sb": -0.24}, "mean_basin_volumes_Å3": {"Sc": 10.6, "Pd": 19.0, "Sb": 22.1}}, "ground_state": {"method": "r²SCAN", "program": "our DFT code", "energy_above_hull_meV_per_atom": 78, "magnetic_order": "none"}, "run_times": {"this_property": ["Our DFT code, r²SCAN single point with Bader charges (8 atoms, 588 k-points): 21 s on 4 vCPUs (AMD EPYC)."]}}